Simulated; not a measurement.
{"formula": "C2H6BiN9OS", "space_group": "P-1", "property": "refractive index and optical absorption", "method": {"name": "r²SCAN with spin–orbit coupling, by independent particles, with the shift that would give HSE06's gap without the coupling, and without excitons, local fields or phonons", "program": "dft", "known_error": "In our tests it missed 15 measured gaps of compounds of Tl, Pb or Bi by 0.4 eV on average, mostly too low, and eight refractive indices were 4% too high."}, "notes": ["Each transition is smeared by 0.1 eV, which limits how well an onset is placed.", "Local fields would lower the index and the absorption most for light polarised perpendicular to its layers. In our tests on four layered semiconductors, that index less the one within the layers was 0.2 to 0.6 too high, so a large birefringence may be half the real one, and a small one many times too small or of the wrong sign.", "The remaining notes are on the crystal's structure and ground state.", "r²SCAN makes azides too stable beside N₂. So an azide can seem stable though the real one would release energy by giving off N₂.", "Without spin–orbit coupling, the gap in r²SCAN+rVV10 of a compound of Pb, Bi or Po can be far wider than the real one, as it is in PbTe and Bi₂Te₃.", "With spin–orbit coupling a gap in r²SCAN+rVV10 is usually too narrow, so it needn't be nearer the real one than the gap without."], "values": {"refractive_index_at_long_wavelengths": 2.05, "electronic_permittivity": 4.18, "refractive_index_at_589_nm": 2.16, "refractive_index_at_589_nm_by_polarisation": {"at 26° from b": 1.88, "at 36° from a": 2.03, "at 33° from c": 2.53}, "birefringence_at_long_wavelengths": 0.572, "birefringence_at_589_nm": 0.655, "abbe_number": 11, "onset_of_direct_absorption_at_1_per_μm_eV": 3.3, "onset_above_band_gap_eV": 0.14, "onset_of_direct_absorption_at_10_per_μm_eV": 3.52, "direct_absorption_at_589_nm_per_μm": 0, "efficiency_of_an_ideal_solar_cell_0.5_μm_thick_by_direct_absorption_percent": 2.1}, "structure": {"cell": {"a": 6.309, "b": 6.876, "c": 11.391, "alpha": 98.26, "beta": 103.97, "gamma": 104.64}, "sites": [["Bi", "2i", 0.2221, 0.3259, 0.0457], ["C", "2i", 0.121, 0.1533, 0.4055], ["C", "2i", 0.4193, 0.7381, 0.5595], ["O", "2i", 0.3105, 0.3697, 0.2657], ["N", "2i", -0.0083, 0.6207, 0.3226], ["N", "2i", 0.0064, 0.5943, 0.2239], ["N", "2i", 0.0224, 0.5657, 0.1195], ["N", "2i", 0.1272, 0.9336, 0.9242], ["N", "2i", 0.2715, 0.8722, 0.8948], ["N", "2i", 0.4087, 0.812, 0.8633], ["N", "2i", 0.411, 0.1652, 0.6944], ["N", "2i", 0.4394, 0.2595, 0.7911], ["N", "2i", 0.4705, 0.3597, 0.8932], ["H", "2i", 0.0489, 0.8851, 0.6596], ["H", "2i", 0.1323, 0.0258, 0.451], ["H", "2i", 0.1601, 0.2954, 0.4737], ["H", "2i", 0.2857, 0.6721, 0.6002], ["H", "2i", 0.3889, 0.8715, 0.5258], ["H", "2i", 0.4295, 0.6266, 0.4846], ["S", "2i", 0.3197, 0.176, 0.3169]], "relaxed_in": "r²SCAN+rVV10", "starting_structure": "a measured one from the Crystallography Open Database"}, "ground_state": {"method": "r²SCAN+rVV10", "program": "dft", "energy_above_hull_meV_per_atom": 437, "magnetic_order": "none"}, "notes_on_the_results": {"notes": ["Every transition is moved up by 0.63 eV, which without the coupling would make the least direct gap 3.88 eV, as in HSE06. The coupling narrows r²SCAN's least direct gap by 0.57 eV, to 2.67 eV, which the shift makes 3.30 eV. It narrows r²SCAN's band gap by 0.56 eV, and the same change turns the 3.72 eV in HSE06 into 3.16 eV.", "All polarisations reach 1 per μm together, at 3.30 eV.", "Up to 10 eV, the mean ε₂, smoothed by 0.1 eV, has peaks of 4.0 at 3.7 eV, 5.2 at 5.3 eV and 5.3 at 6.7 eV.", "Sunlight (AM1.5G) offers 1.2 mA/cm² above the band gap of 3.16 eV, of which a film 500 nm thick on a mirror, with no reflection at its front, absorbs 0.8 by direct transitions. With only the radiative loss of a perfect absorber with that gap, a film's efficiency would be 2.1%.", "Without the coupling, by the same functional and shift, absorption would reach 1 per μm at 3.88 eV, which is 0.16 eV above its band gap of 3.72 eV; the spread between polarisations would be 0.26 eV; the index at 589 nm would be 2.13; the Abbe number would be 15.6; a film's efficiency would be 0.1%."]}, "run_times": {"this_property": ["r²SCAN single point, 2 runs (40 atoms): 10 s (24 k-points) and 16 s (90 k-points) on 16 vCPUs (AMD EPYC).", "r²SCAN single point with band energies, 3 runs (40 atoms, 24 k-points): from 10 s (bands at 15 k-points) to 31 s (bands at 113 k-points) on 16 vCPUs (AMD EPYC), summing to 55 s.", "HSE06 single point with band energies (40 atoms, 18 k-points, bands at 7 k-points): 48 s on 16 vCPUs (AMD EPYC).", "r²SCAN+SOC single point with band energies (40 atoms, 24 k-points, with a search for the band edges over many further k-points): 41 s on 16 vCPUs (AMD EPYC).", "r²SCAN+SOC single point with independent-particle optics (40 atoms, 32 k-points, 256-point k-mesh for the optics, 210 empty bands): 39 min on 16 vCPUs (AMD EPYC).", "r²SCAN single point with independent-particle optics, 2 runs (40 atoms, 105 empty bands): 2.8 min (32 k-points, 256-point k-mesh for the optics) and 4.5 min (40 k-points, k·p interpolation between the k-points) on 16 vCPUs (AMD EPYC).", "Together these used 13 vCPU-hours."]}}